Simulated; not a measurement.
{"material": "amorphous SiO₂/largely crystalline HfO₂ with an oxide layer of 50% Li and 50% Sr", "family": "dipole layers between amorphous silica and largely crystalline hafnia", "design": {"dopant": "Sr", "codopant": "Li", "share": 50}, "added_cations_1e14_per_cm2": {"Li": 3.63, "Sr": 3.63}, "method": "Learned potentials made this structure. NEP89 quenched the two films, and PET-MAD relaxed them, and then, with every mass set to 25 u, melted the middle of the stack at 5000 K, held it at 3200 K for 4.5 ps, cooled it to 1400 K in 9 ps and then to 100 K, and relaxed it. r²SCAN at 500 eV (PAW, Γ point, dipole correction) then relaxed it for up to 12 steps, towards 0.12 eV/Å. Atoms tagged 0 stayed where the potentials put them, and those tagged 2 moved as one body. The undoped stacks' and crystalline oxides' values were calculated beforehand in the DFT code, with the same PAW files. A threshold shift is the vacuum step of a blank, which is the same stack with a layer of HfO₂, less this stack's.", "check_against_measurements": "This method missed its check: for six elements, differences between mean shifts were 0.32 V off, where 0.25 was allowed and predicting no change gives 0.44. That supports a large change's direction, and not its size. The other quantities are unchecked. No measured shift was compared for Li. Measured with Sr alone, in other stacks: the most negative of five caps of unknown dose (Kirsch et al., Applied Physics Letters, 2008), whose shifts were 0.25 to 0.6 V in size (Sivasubramani et al., VLSI Symposium 2007).", "limits": "There is no silicon channel, gate metal or fixed charge, and the layer was put at the interface by hand. The potentials have no explicit long-range electrostatics. PET-MAD's energies favour large dipoles more than r²SCAN's do, so it probably exaggerates differences between layers. The slab's free faces can set its gap. The melt's height is fixed by an assumed volume for each oxide, which the added thickness mostly repeats.", "note": "This is one small glass. Its step scatters from glass to glass by 0.6 to 1.2 V, depending on the layer, so only the mean of many is a prediction. A state's shares are as the DFT code divides it among the atoms, and another division would give other shares.", "zero_of_the_shifts": "The blank only adds HfO₂ to HfO₂, which should shift nothing, yet its vacuum step lies 0.26 ± 0.05 V from that of the stack with no layer, for an unknown cause. So the zero of these shifts is unsure by about that much, and those from the blank were mostly more negative than the measured ones.", "threshold_shift_of_all_cells_V": {"mean": -0.884, "standard_error": 0.082, "cells": 128, "mean_from_the_stack_with_no_layer": -0.619}, "r2SCAN": {"vacuum_step_hafnia_less_silica_eV": -2.091, "slab_gap_eV": 2.684, "highest_filled_state_shares": {"O": 0.94, "Si": 0.04, "Hf": 0.0, "Li": 0.0, "Sr": 0.02}, "lowest_empty_state_shares": {"O": 0.39, "Si": 0.0, "Hf": 0.6, "Li": 0.0, "Sr": 0.0}, "threshold_shift_V": 0.41, "largest_force_left_eV_per_angstrom": 0.113, "dopants": {"Li": {"effective_coordination_number": 3.43, "oxygen_bond_angstrom": 1.926, "share_of_its_oxygens_on_Si": 0.42, "share_of_its_oxygens_on_Hf": 0.83}, "Sr": {"effective_coordination_number": 5.0, "oxygen_bond_angstrom": 2.516, "share_of_its_oxygens_on_Si": 0.83, "share_of_its_oxygens_on_Hf": 0.39}}, "Si_O_Si_bridges": 41, "oxygens_on_one_Si": 14, "O_O_bonds": 0}, "structure_from_the_learned_potentials": {"cell_angstrom": [10.5, 10.5, 28.0], "elements": "O O Si O O Si O Si Si O O O Si O O O O O O O O O O Si O O O O O Si Si O Si Si O O O O Si O O O O Si Si O Si Si Si O O Si Si O Si O O O Si O O O Si O Si O O Si O O O Si O O Hf O O O Hf O Hf O O O O O O Hf O O Hf O O O O O Hf O Hf O Hf O Hf O Hf Hf O Hf Hf Hf O Hf O O Hf O O Hf O Hf O Hf O O O O O O O O Hf Hf O Hf O O O O Hf O Hf O O O O Li Sr Li Li O Sr Sr O O Sr Li O O", "tags": "10111001000001111011110001100110010111100010001010000010110100100001101012122121121112211211112112221122221222212121212211221221111211122221121211111111111111", "positions_angstrom": [[7.065, 8.213, 11.43], [4.267, 9.809, 8.612], [10.079, 3.496, 12.344], [0.544, 4.814, 12.199], [9.235, 1.428, 15.294], [1.011, 0.326, 6.565], [6.202, 9.382, 6.692], [6.521, 1.517, 12.664], [4.406, 6.244, 7.034], [1.91, 1.123, 5.463], [3.037, 5.492, 7.424], [6.726, 3.792, 5.004], [10.164, 8.204, 6.452], [1.102, 6.596, 9.837], [8.066, 3.644, 16.117], [3.407, 8.234, 15.046], [8.988, 3.7, 11.133], [7.624, 4.59, 7.422], [0.258, 2.074, 12.48], [4.946, 1.651, 12.59], [2.929, 3.908, 12.905], [2.551, 0.786, 10.166], [8.337, 10.475, 7.682], [10.288, 6.881, 8.994], [7.386, 8.302, 8.731], [2.065, 3.92, 9.17], [9.016, 9.704, 10.471], [5.408, 3.419, 7.286], [9.9, 5.67, 7.988], [4.742, 9.131, 14.861], [6.802, 9.017, 12.801], [10.489, 1.35, 7.27], [3.357, 1.663, 5.99], [1.871, 7.445, 10.952], [8.288, 2.269, 6.35], [2.784, 6.319, 11.707], [2.425, 8.738, 10.128], [0.977, 8.083, 12.197], [8.164, 8.421, 10.18], [9.252, 4.658, 5.5], [2.946, 2.609, 7.271], [0.332, 9.541, 5.839], [5.252, 8.976, 13.311], [2.288, 4.052, 7.6], [7.985, 3.82, 6.032], [8.599, 2.178, 8.986], [7.894, 2.893, 10.249], [4.647, 9.438, 7.071], [2.776, 10.07, 9.179], [0.233, 6.815, 5.817], [1.908, 10.267, 7.789], [6.268, 4.406, 8.275], [8.918, 1.454, 7.589], [4.84, 5.424, 5.668], [2.078, 5.236, 12.769], [10.433, 8.205, 8.066], [5.856, 8.161, 15.664], [6.62, 3.843, 9.739], [7.622, 9.087, 7.346], [9.116, 7.064, 10.138], [4.16, 0.255, 6.218], [5.475, 5.844, 8.242], [8.421, 2.799, 14.83], [4.175, 7.852, 6.824], [10.364, 5.351, 6.456], [8.543, 8.26, 6.293], [1.026, 4.237, 6.598], [7.493, 8.197, 15.587], [8.206, 6.795, 16.016], [4.233, 2.712, 5.074], [7.158, 1.864, 11.206], [5.255, 3.833, 5.689], [5.646, 0.806, 19.345], [6.686, 0.744, 22.936], [6.929, 2.59, 18.868], [6.689, 4.243, 22.946], [1.434, 0.741, 22.936], [0.321, 7.756, 19.206], [2.73, 9.484, 22.567], [3.108, 9.431, 17.413], [6.966, 5.982, 18.934], [9.456, 2.491, 21.176], [2.846, 7.647, 19.123], [7.162, 2.422, 13.866], [5.544, 9.499, 17.662], [9.127, 7.743, 22.988], [6.734, 5.99, 20.984], [4.269, 4.19, 17.743], [5.545, 4.22, 19.376], [6.731, 9.493, 20.978], [1.604, 5.916, 18.868], [0.312, 0.732, 19.299], [8.202, 9.286, 16.586], [5.703, 5.818, 17.355], [6.735, 2.5, 20.982], [1.671, 6.117, 14.081], [1.616, 8.435, 14.158], [1.482, 5.987, 20.984], [2.733, 2.487, 22.57], [6.686, 7.744, 22.937], [7.025, 9.506, 18.852], [8.028, 4.303, 18.724], [7.982, 9.49, 22.562], [4.202, 9.486, 21.176], [0.068, 0.741, 21.462], [7.983, 2.489, 22.566], [5.579, 7.65, 19.331], [7.983, 5.99, 22.569], [2.731, 5.985, 22.571], [0.068, 7.74, 21.463], [3.876, 7.737, 22.994], [4.317, 0.726, 17.608], [3.881, 4.236, 22.996], [0.283, 9.594, 17.336], [5.317, 7.738, 21.466], [3.121, 5.919, 17.224], [4.205, 5.988, 21.183], [9.699, 0.794, 17.23], [1.434, 7.737, 22.939], [0.071, 4.241, 21.466], [2.851, 0.805, 19.029], [1.692, 9.519, 18.881], [9.127, 0.738, 22.987], [9.454, 9.491, 21.171], [1.502, 10.353, 13.868], [3.875, 0.732, 22.989], [1.485, 2.497, 20.983], [0.245, 2.436, 17.336], [0.38, 4.242, 19.363], [3.109, 2.533, 17.111], [4.249, 7.716, 17.719], [5.322, 4.24, 21.47], [2.857, 4.203, 19.115], [1.603, 2.502, 18.827], [5.594, 2.527, 17.401], [4.207, 2.49, 21.183], [1.481, 9.488, 20.98], [9.13, 4.238, 22.99], [5.316, 0.738, 21.464], [8.12, 7.687, 18.658], [9.809, 7.739, 17.259], [1.438, 4.24, 22.944], [0.106, 7.952, 15.292], [9.455, 5.99, 21.18], [9.323, 3.811, 13.808], [1.712, 5.909, 15.907], [0.513, 0.011, 11.278], [7.16, 5.194, 16.157], [0.027, 0.982, 14.024], [4.574, 0.137, 15.447], [9.57, 6.412, 13.596], [3.167, 1.771, 14.121], [8.075, 0.844, 18.436], [7.214, 0.052, 12.896], [3.556, 2.909, 10.61], [9.698, 4.158, 17.692], [7.763, 8.286, 13.955], [0.324, 5.993, 17.265]]}, "structure_after_r2SCAN": {"cell_angstrom": [10.5, 10.5, 28.0], "elements": "O O Si O O Si O Si Si O O O Si O O O O O O O O O O Si O O O O O Si Si O Si Si O O O O Si O O O O Si Si O Si Si Si O O Si Si O Si O O O Si O O O Si O Si O O Si O O O Si O O Hf O O O Hf O Hf O O O O O O Hf O O Hf O O O O O Hf O Hf O Hf O Hf O Hf Hf O Hf Hf Hf O Hf O O Hf O O Hf O Hf O Hf O O O O O O O O Hf Hf O Hf O O O O Hf O Hf O O O O Li Sr Li Li O Sr Sr O O Sr Li O O", "tags": "10111001000001111011110001100110010111100010001010000010110100100001101012122121121112211211112112221122221222212121212211221221111211122221121211111111111111", "positions_angstrom": [[6.95, 8.178, 11.301], [4.267, 9.809, 8.612], [10.071, 3.469, 12.27], [0.523, 4.78, 12.051], [9.06, 1.323, 15.048], [1.011, 0.326, 6.565], [6.202, 9.382, 6.692], [6.39, 1.518, 12.56], [4.406, 6.244, 7.034], [1.91, 1.123, 5.463], [3.037, 5.492, 7.424], [6.726, 3.792, 5.004], [10.164, 8.204, 6.452], [1.125, 6.588, 9.783], [7.972, 3.542, 15.992], [3.271, 8.134, 14.878], [8.92, 3.671, 11.125], [7.624, 4.59, 7.422], [0.284, 2.064, 12.403], [4.824, 1.68, 12.466], [2.898, 3.937, 12.867], [2.579, 0.807, 10.151], [8.337, 10.475, 7.682], [10.288, 6.881, 8.994], [7.386, 8.302, 8.731], [2.036, 3.922, 9.162], [8.963, 9.689, 10.552], [5.408, 3.419, 7.286], [9.9, 5.67, 7.988], [4.581, 9.046, 14.622], [6.647, 9.002, 12.645], [10.489, 1.35, 7.27], [3.357, 1.663, 5.99], [1.879, 7.452, 10.888], [8.288, 2.269, 6.35], [2.787, 6.34, 11.656], [2.423, 8.757, 10.1], [0.904, 8.06, 12.081], [8.139, 8.415, 10.168], [9.252, 4.658, 5.5], [2.946, 2.609, 7.271], [0.332, 9.541, 5.839], [5.076, 8.887, 13.073], [2.288, 4.052, 7.6], [7.985, 3.82, 6.032], [8.599, 2.178, 8.986], [7.846, 2.863, 10.226], [4.647, 9.438, 7.071], [2.785, 10.091, 9.166], [0.233, 6.815, 5.817], [1.908, 10.267, 7.789], [6.268, 4.406, 8.275], [8.918, 1.454, 7.589], [4.84, 5.424, 5.668], [2.03, 5.241, 12.661], [10.433, 8.205, 8.066], [5.691, 8.074, 15.41], [6.596, 3.842, 9.738], [7.622, 9.087, 7.346], [9.127, 7.072, 10.159], [4.16, 0.255, 6.218], [5.475, 5.844, 8.242], [8.336, 2.754, 14.666], [4.175, 7.852, 6.824], [10.364, 5.351, 6.456], [8.543, 8.26, 6.293], [1.026, 4.237, 6.598], [7.315, 8.104, 15.365], [7.997, 6.692, 15.783], [4.233, 2.712, 5.074], [7.081, 1.794, 11.112], [5.255, 3.833, 5.689], [5.438, 0.73, 19.019], [6.468, 0.643, 22.605], [6.736, 2.517, 18.538], [6.471, 4.142, 22.615], [1.217, 0.641, 22.606], [0.106, 7.653, 18.91], [2.512, 9.383, 22.237], [2.897, 9.364, 17.118], [6.738, 5.887, 18.603], [9.238, 2.391, 20.846], [2.621, 7.56, 18.795], [7.051, 2.487, 13.7], [5.329, 9.405, 17.375], [8.91, 7.643, 22.658], [6.516, 5.889, 20.654], [4.071, 4.095, 17.404], [5.317, 4.124, 19.046], [6.513, 9.393, 20.648], [1.404, 5.804, 18.553], [0.097, 0.638, 18.977], [7.983, 9.2, 16.386], [5.502, 5.684, 16.999], [6.517, 2.399, 20.652], [1.528, 6.122, 13.928], [1.442, 8.371, 14.053], [1.265, 5.887, 20.654], [2.515, 2.387, 22.24], [6.469, 7.644, 22.607], [6.831, 9.421, 18.524], [7.825, 4.225, 18.512], [7.764, 9.389, 22.232], [3.985, 9.385, 20.846], [-0.149, 0.641, 21.132], [7.765, 2.389, 22.236], [5.342, 7.525, 18.997], [7.765, 5.89, 22.239], [2.514, 5.884, 22.241], [-0.15, 7.64, 21.133], [3.658, 7.637, 22.664], [4.129, 0.641, 17.316], [3.663, 4.135, 22.666], [0.088, 9.481, 17.047], [5.099, 7.637, 21.136], [2.895, 5.822, 16.92], [3.987, 5.887, 20.853], [9.512, 0.683, 16.978], [1.216, 7.636, 22.609], [-0.146, 4.14, 21.136], [2.647, 0.726, 18.727], [1.494, 9.431, 18.569], [8.909, 0.637, 22.657], [9.236, 9.391, 20.84], [1.36, 10.289, 13.748], [3.657, 0.632, 22.659], [1.267, 2.397, 20.652], [0.075, 2.321, 17.012], [0.178, 4.134, 19.037], [2.912, 2.432, 16.768], [4.012, 7.621, 17.38], [5.104, 4.139, 21.14], [2.662, 4.095, 18.784], [1.412, 2.414, 18.499], [5.408, 2.443, 17.061], [3.99, 2.389, 20.852], [1.263, 9.388, 20.65], [8.913, 4.138, 22.66], [5.099, 0.637, 21.134], [7.903, 7.581, 18.393], [9.602, 7.621, 17.006], [1.22, 4.14, 22.614], [-0.167, 7.885, 15.031], [9.237, 5.89, 20.85], [9.307, 3.774, 13.727], [1.455, 5.669, 15.668], [0.516, 0.019, 11.172], [6.959, 5.074, 15.802], [-0.081, 0.932, 13.866], [4.414, 0.055, 15.184], [9.407, 6.436, 13.196], [2.982, 1.75, 13.968], [7.873, 0.769, 18.154], [7.008, 0.036, 12.853], [3.576, 2.937, 10.547], [9.456, 4.061, 17.362], [7.625, 8.251, 13.76], [0.105, 5.881, 16.974]]}, "run_times": ["melt and quench of 2 cells with the learned potential PET-MAD, 64 runs (158 atoms): 2,682 to 5,552 s each on 4 vCPUs (AMD EPYC, Intel Xeon).", "r²SCAN relaxation, 128 runs (158 atoms): 75 to 1,528 s each on 16 vCPUs (AMD EPYC, Intel Xeon).", "HSE06 single point, 4 runs (158 atoms): 374 to 922 s each on 16 vCPUs (AMD EPYC, Intel Xeon)."]}